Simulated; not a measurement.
{"formula": "C18H16O5S", "space_group": "P-1", "property": "spin–orbit splittings at the band edges", "method": {"name": "r²SCAN with spin–orbit coupling", "program": "dft", "known_error": "In our tests on 11 semiconductors with no atom heavier than tellurium, r²SCAN's split-off energies were typically 5% under the measured ones (in Carrier and Wei, arXiv:cond-mat/0403409), while its gaps are usually too narrow, and its spin splittings have had only one test against measurement (Sakano et al., arXiv:1205.3005)."}, "notes": ["The bands, and so the gap, were made self-consistent with spin–orbit coupling, with no atom moved.", "The crystal has an inversion, which with time reversal keeps every level twofold, so no band's spins are split.", "Coordinates of k are in the reciprocal axes of the conventional cell.", "The remaining notes are on the crystal's structure and ground state.", "In a crystal of molecules, the gap in r²SCAN+rVV10 was typically 35 to 45% narrower than by G₀W₀ in our tests."], "values": {"r²SCAN_gap_without_the_coupling_eV": 2.44, "r²SCAN_gap_with_the_coupling_eV": 2.44, "valence_top_at": "near k = (0.5, 0.17, 0)", "conduction_bottom_at": "zone-boundary point k = (0, 0.5, 0.5)", "valence_spin_splitting_meV": 0, "valence_spin_splitting_coefficient_α_eV_Å": 0, "conduction_spin_splitting_meV": 0, "conduction_spin_splitting_coefficient_α_eV_Å": 0}, "structure": {"cell": {"a": 4.896, "b": 12.189, "c": 13.542, "alpha": 69.95, "beta": 84.88, "gamma": 78.08}, "sites": [["C", "2i", -0.0101, 0.2202, 0.3425], ["C", "2i", 0.0089, 0.3457, 0.4457], ["C", "2i", 0.0921, 0.1837, 0.9104], ["C", "2i", 0.1156, 0.6749, 0.6333], ["C", "2i", 0.1288, 0.6053, 0.8713], ["C", "2i", 0.1414, 0.808, 0.7371], ["C", "2i", 0.1993, 0.922, 0.7129], ["C", "2i", 0.221, 0.722, 0.8353], ["C", "2i", 0.2116, 0.1386, 0.4], ["C", "2i", 0.2354, 0.2646, 0.5004], ["C", "2i", 0.2895, 0.7693, 0.2911], ["C", "2i", 0.3367, 0.1605, 0.4771], ["C", "2i", 0.3576, 0.9477, 0.7788], ["C", "2i", 0.3729, 0.593, 0.6846], ["C", "2i", 0.3563, 0.1117, 0.0637], ["C", "2i", 0.3807, 0.7486, 0.9011], ["C", "2i", 0.3666, 0.2935, 0.5804], ["C", "2i", 0.4571, 0.8597, 0.8718], ["H", "2i", -0.02, 0.7293, 0.1469], ["H", "2i", 0.0713, 0.574, 0.5353], ["H", "2i", 0.0822, 0.8537, 0.0446], ["H", "2i", 0.086, 0.3888, 0.1494], ["H", "2i", 0.1322, 0.9891, 0.6384], ["H", "2i", 0.1501, 0.5631, 0.9563], ["H", "2i", 0.1375, 0.8497, 0.2564], ["H", "2i", 0.2098, 0.121, 0.8739], ["H", "2i", 0.1901, 0.6925, 0.3287], ["H", "2i", 0.2902, 0.0589, 0.3803], ["H", "2i", 0.4157, 0.034, 0.757], ["H", "2i", 0.4387, 0.752, 0.2311], ["H", "2i", 0.4676, 0.534, 0.6409], ["H", "2i", 0.4393, 0.6825, 0.9769], ["H", "2i", 0.5258, 0.6422, 0.6943], ["H", "2i", 0.4836, 0.901, 0.4824], ["O", "2i", 0.2733, 0.2041, 0.9776], ["O", "2i", 0.2841, 0.0163, 0.0873], ["O", "2i", 0.2978, 0.3861, 0.5992], ["O", "2i", 0.3777, 0.5384, 0.1381], ["O", "2i", 0.428, 0.7939, 0.3687], ["S", "2i", 0.334, 0.4923, 0.819]], "relaxed_in": "r²SCAN+rVV10", "starting_structure": "a measured one from the Crystallography Open Database"}, "ground_state": {"method": "r²SCAN+rVV10", "program": "dft", "energy_above_hull_meV_per_atom": 203, "magnetic_order": "none"}, "notes_on_the_results": {"notes": ["Without the coupling, neither edge is a threefold level that lies clear of the other bands, so no split-off energy is given."]}, "run_times": {"this_property": ["r²SCAN single point, 2 runs (80 atoms): 8 s (16 k-points) and 45 s (60 k-points) on 16 vCPUs.", "r²SCAN single point with band energies, 2 runs (80 atoms, 16 k-points): 16 s (bands at 37 k-points) and 30 s (bands at 80 k-points) on 16 vCPUs (AMD EPYC).", "r²SCAN+SOC single point with band energies (80 atoms, 16 k-points, with a search for the band edges over many further k-points): 52 s on 16 vCPUs (Intel Xeon).", "Together these used 40 vCPU-minutes."]}}